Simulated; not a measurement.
{"formula": "GaNb(PO4)2(SO4)", "space_group": "Cc", "property": "spin–orbit splittings at the band edges", "method": {"name": "r²SCAN with spin–orbit coupling", "program": "dft", "known_error": "In our tests on 11 semiconductors with no atom heavier than tellurium, r²SCAN's split-off energies were typically 5% under the measured ones (in Carrier and Wei, arXiv:cond-mat/0403409), while its gaps are usually too narrow, and its spin splittings have had only one test against measurement (Sakano et al., arXiv:1205.3005)."}, "notes": ["The bands, and so the gap, were made self-consistent with spin–orbit coupling, with no atom moved.", "Coordinates of k are in the reciprocal axes of the conventional cell.", "The remaining notes are on the crystal's structure and ground state.", "In a wide-gap oxide of Ti, V, Nb, Ta, Mo or W, the gap in r²SCAN is typically 0 to 15% below the measured edge of absorption, by our tests."], "values": {"r²SCAN_gap_without_the_coupling_eV": 3.29, "r²SCAN_gap_with_the_coupling_eV": 3.28, "valence_top_at": "Γ", "conduction_bottom_at": "zone-boundary point k = (1, 0, 0)", "valence_spin_splitting_meV": 0, "valence_spin_splitting_coefficient_α_eV_Å": "under 0.05", "conduction_spin_splitting_meV": 0, "conduction_spin_splitting_coefficient_α_eV_Å": "under 0.05"}, "structure": {"cell": {"a": 14.793, "b": 8.553, "c": 8.835, "beta": 124.46}, "sites": [["Ga", "4a", -0.0067, 0.2482, -0.0013], ["Nb", "4a", 0.2157, 0.2589, 0.644], ["P", "4a", 0.0944, 0.4709, 0.8119], ["P", "4a", 0.4637, 0.4081, 0.8041], ["S", "4a", 0.2527, 0.1081, 0.3243], ["O", "4a", 0.0393, 0.3662, 0.8701], ["O", "4a", 0.0178, 0.4278, 0.1504], ["O", "4a", 0.0705, 0.1703, 0.4668], ["O", "4a", 0.1493, 0.1725, 0.1762], ["O", "4a", 0.1833, 0.427, 0.4768], ["O", "4a", 0.1658, 0.3689, 0.7686], ["O", "4a", 0.2692, 0.1291, 0.5046], ["O", "4a", 0.2532, 0.0656, 0.8017], ["O", "4a", 0.3413, 0.1763, 0.32], ["O", "4a", 0.3668, 0.3268, 0.7998], ["O", "4a", 0.4642, 0.4202, 0.3368], ["O", "4a", 0.4488, 0.3765, 0.6237]], "relaxed_in": "r²SCAN", "starting_structure": "a calculated one from the Materials Project"}, "ground_state": {"method": "r²SCAN", "program": "dft", "energy_above_hull_meV_per_atom": 23, "magnetic_order": "none"}, "notes_on_the_results": {"notes": ["Without the coupling, neither edge is a threefold level that lies clear of the other bands, so no split-off energy is given.", "Spins at the valence edge: the band's two branches lie within 1 meV of each other. Near Γ they have no splitting that is linear in k, or one with a coefficient under 0.05 eV Å. The fit gives about 0.014, which is too small to be resolved here.", "Spins at the conduction edge: the band's two branches lie within 1 meV of each other. Near the zone-boundary point k = (1, 0, 0) they have no splitting that is linear in k, or one with a coefficient under 0.05 eV Å. The fit gives about 0.028, which is too small to be resolved here."]}, "run_times": {"this_property": ["r²SCAN+SOC single point with band energies (34 atoms, 24 k-points, with a search for the band edges over many further k-points): 2.1 min on 16 vCPUs (AMD EPYC)."]}}